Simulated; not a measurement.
{"formula": "BaCuCrS3", "space_group": "Cmcm", "property": "magnetic ordering temperature, exchange couplings and magnons", "method": {"name": "r²SCAN fit to collinear orders' energies, with a classical Monte Carlo", "program": "The DFT code and UppASD 6.0.2", "known_error": "On insulators in our tests, it came within a quarter of the measured ordering temperature for 8 of 17, and was mostly too high."}, "notes": ["The couplings are from the energies of collinear orders, with the relaxed crystal held. 12 runs were made, in cells of up to 24 atoms. The k-meshes have 40 to 96 points.", "The Curie–Weiss temperature is much rougher than an ordering temperature, and can have the wrong sign where couplings compete.", "A coupling's neighbours are the number of such pairs that an atom of its first site has, on average.", "The model lacks the coupling between spins two steps apart along a row of neighbours that repeats every 3.82 Å. Where other fits of ours had such a coupling, it made 23 of 149 otherwise stable orders unstable, so a spiral isn't ruled out for the crystal.", "With the same couplings, quantum spins S would have mean-field and Curie–Weiss temperatures (S + 1)/S times as large as these classical ones.", "For Cr, Mn, Fe and Ni, r²SCAN's couplings are about 1.2 to 2.2 times too strong (judging by Alaei et al., arXiv:2504.15764). Classical spins order too low, which partly hides that in the temperature.", "The remaining notes are on the crystal's structure and ground state.", "r²SCAN can choose the wrong magnetic order, or give one to a crystal that really has none."], "caution": "Some of these results are doubtful; see the notes after them.", "structure": {"cell": {"a": 3.823, "b": 13.205, "c": 9.531}, "sites": [["Ba", "4c", 0, 0.2518, 0.25], ["Cu", "4c", 0, 0.5327, 0.25], ["Cr", "4a", 0, 0, 0], ["S", "4c", 0, 0.9387, 0.25], ["S", "8f", 0, 0.3799, 0.5446]], "relaxed_in": "r²SCAN", "starting_structure": "a calculated one from the Alexandria database"}, "values": {"curie_temperature_K": 96, "mean_field_temperature_K": 162, "curie_weiss_temperature_K": 162, "model_keeps_the_order": true, "magnon_bandwidth_meV": 55, "spin_wave_stiffness_meV_Å2": 72, "exchange_stiffness_pJ_per_m": 0.71, "mean_spins_with_what_they_induce_μB": {"Cr": 3.0}, "chief_couplings": [{"pair": "Cr–Cr", "distance_Å": 3.82, "neighbours": 2, "J_meV": 10.9}, {"pair": "Cr–Cr", "distance_Å": 4.77, "neighbours": 2, "J_meV": 9.1}, {"pair": "Cr–Cr", "distance_Å": 6.87, "neighbours": 4, "J_meV": 0.42}]}, "ground_state": {"method": "r²SCAN", "program": "dft", "energy_above_hull_meV_per_atom": 21, "magnetic_order": "ferromagnetic"}, "notes_on_the_results": {"notes": ["They are fitted to E = −Σ J e·e over pairs of unit vectors, so a positive J favours parallel spins. There are 4 couplings, out to 6.9 Å, which take in those of longer bonds. Of the couplings, 1 is too small to tell from none, and taken as none. The fit misses the energies by 0.73 meV per spin, where those energies span 41 meV per spin. So large a misfit could hide weak couplings that matter, so the results are rough.", "All of one atom's couplings add up to: Cr +41.8 meV.", "In the model this order is stable against every small turn, so no spiral, canting or other order lies lower.", "The magnons are from linear spin-wave theory without anisotropy. Their stiffness is the geometric mean of three principal values that run from 24 to 140 meV Å².", "The remaining notes are on the crystal's structure and ground state.", "Calculated moments can open a gap as narrow as this crystal's in one that is really a metal, as r²SCAN's do in TaSe₂, though a real gap may also be wider."]}, "run_times": {"this_property": ["r²SCAN single point, 2 runs (12 atoms, 96 k-points, spin-polarised): 18 to 22 s each on 4 vCPUs (AMD EPYC).", "r²SCAN single point, 10 runs (24 atoms, spin-polarised): from 13 s (48 k-points) to 31 s (40 k-points) on 16 vCPUs (AMD EPYC), summing to 3.4 min.", "UppASD, classical Heisenberg Monte Carlo temperature scan with the model's ground state and spin waves (2 spins and 8 couplings per cell, supercells of some thousands of spins): 25 s on 16 vCPUs (AMD EPYC).", "Together these used 63 vCPU-minutes."]}}